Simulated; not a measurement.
{"formula": "CsHoZnTe3", "space_group": "Cmcm", "property": "relaxed structure and ground state", "method": {"name": "PBE+D3", "program": "our DFT code", "in_general": "The crystal is relaxed with density functional theory in our DFT code, a plane-wave PAW code, using PBE+D3, with spin. That is PBE, a GGA functional, with the D3(BJ) correction for dispersion forces. DFT starts from a learned potential's guess (PET-MAD or PET-OMat) where that lies near the starting structure, and from the starting structure too where the guess goes far. A few collinear magnetic orders are tried wherever a moment survives, and the relaxation keeps the starting symmetry unless such an order lowers it. All this is at 0 K, for perfectly ordered crystals, without zero-point energy, spin–orbit coupling or a Hubbard U.", "caveats": ["Holding 4f in the core can leave false steps in formation energy against La and Lu, which keep it in the valence. We haven't measured them in PBE+D3. A frozen 4f shell overstates the lanthanides' contraction. In our r²SCAN tests against measured cells, insulators' volumes were typically 2% too large with Pr or Nd and 1 to 2% too small with Dy to Tm, against 0.5% too large with Y, La or Lu.", "Spin–orbit coupling, which is left out, may narrow this gap. In our tests on 257 tellurides, pooled over methods from PBE and r²SCAN to hybrids and G₀W₀, it took 0.2 eV off the gap in the median, and up to 0.6.", "Our PAW files hold the 4f electrons of Ho in the core, as those of a trivalent ion, so its 4f moments and levels are left out unless a method treats that shell by name."]}, "notes": ["Ho is calculated as trivalent, with its 4f electrons held in the core, so their moment and levels are left out. Its PAW file is pslibrary's, regenerated by Quantum ESPRESSO 7.5's atomic code with an added f projector that was set by agreement with VASP.", "Holding 4f in the core can leave false steps in formation energy against La and Lu, which keep it in the valence. We haven't measured them in PBE+D3. A frozen 4f shell overstates the lanthanides' contraction. In our r²SCAN tests against measured cells, insulators' volumes were typically 2% too large with Pr or Nd and 1 to 2% too small with Dy to Tm, against 0.5% too large with Y, La or Lu."], "structure": {"cell": {"a": 4.344, "b": 16.72, "c": 11.502}, "sites": [["Cs", "4c", 0, 0.2539, 0.25], ["Ho", "4a", 0, 0, 0], ["Zn", "4c", 0, 0.539, 0.25], ["Te", "4c", 0, 0.9394, 0.25], ["Te", "8f", 0, 0.3768, 0.5551]], "relaxed_in": "PBE+D3", "starting_structure": "a measured one from the Crystallography Open Database", "before_relaxation": {"space_group": "Cmcm", "cell": {"a": 4.376, "b": 16.721, "c": 11.582}, "sites": [["Cs", "4c", 0, 0.2555, 0.25], ["Ho", "4a", 0, 0, 0], ["Zn", "4c", 0, 0.5397, 0.25], ["Te", "4c", 0, 0.9411, 0.25], ["Te", "8f", 0, 0.3776, 0.556]]}}, "values": {"volume_Å3_per_atom": 34.81, "density_g_per_cm3": 5.93, "formation_energy_eV_per_atom": -1.071, "band_gap_eV": 1.32, "least_direct_gap_eV": 1.32, "magnetic_order_without_4f_moments": "none"}, "measured": ["Measured at 153 K: a = 4.376 Å, b = 16.721 Å and c = 11.582 Å (Yao et al., Inorganic Chemistry, 2004; COD 4312035). The relaxed volume is 1.4% smaller. In the measured cell, the relaxed fractional coordinates put every atom within 0.03 Å of its measured place."], "notes_on_the_results": {"notes": ["Relaxed CsHoZnTe₃: space group Cmcm, 12 atoms in the primitive cell, 34.81 Å³ per atom, 5.93 g/cm³", "Neighbours: Cs has 8 Te (2 at 3.79, 4 at 3.81 and 2 at 4.07 Å). Ho has 6 Te (2 at 3.05 and 4 at 3.06 Å) [HoTe₆ octahedron]. Zn has 4 Te (2 at 2.65 and 2 at 2.74 Å) [ZnTe₄ tetrahedron, angles 105 to 116°]. Te1 has 2 Zn at 2.74 Å (105° apart), 2 Ho at 3.05 Å and 2 Cs at 3.79 Å. Te2 has 1 Zn at 2.65 Å, 2 Ho at 3.06 Å and 3 Cs (2 at 3.81 and 1 at 4.07 Å). The shortest Ho–Zn distance is 3.66 Å.", "Formation energy: −1.071 eV per atom, from bcc Cs (space group Im-3m), hcp Ho (space group P6_3/mmc), hcp Zn (space group P6_3/mmc) and trigonal Te (space group P3_121).", "Magnetism: no moments survive from a start with parallel spins. Ho's 4f moment is left out, since its 4f electrons are held in the core.", "Band gap (PBE+D3): 1.32 eV, direct, at Γ. Spin–orbit coupling, which is left out, may narrow this gap. In our tests on 257 tellurides, pooled over methods from PBE and r²SCAN to hybrids and G₀W₀, it took 0.2 eV off the gap in the median, and up to 0.6."]}, "run_times": {"this_calculation": ["Our DFT code, PBE+D3 single point, 2 runs (12 atoms): 18 s (24 k-points, spin-polarised) and 18 s (120 k-points) on 4 vCPUs (AMD EPYC).", "Our DFT code, PBE+D3 relaxation (12 atoms, 24 k-points, 12 steps): 67 s on 4 vCPUs (AMD EPYC).", "Our DFT code, PBE+D3 single point with band energies, 2 runs (12 atoms, 24 k-points): 9 s (bands at 8 k-points) and 27 s (bands at 49 k-points) on 4 vCPUs (AMD EPYC).", "s-dftd3, D3 dispersion energies at several volumes (12 atoms): 1 s on 4 vCPUs (AMD EPYC).", "Together these used 9.3 vCPU-minutes."]}}